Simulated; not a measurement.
{"formula": "Sr4LaY3Te8", "space_group": "R-3m", "property": "optical response and colour of a metal", "method": {"name": "r²SCAN+rVV10", "program": "dft", "known_error": "In our tests on 21 metals, its reflectance near 633 nm missed the measured one by 4 percentage points in the median, but by 19 to 28 in copper, TiN and AuAl₂, and in an earlier test by 38 in VN."}, "notes": ["The spectrum is that of independent particles, without local fields or spin–orbit coupling. The free electrons' damping isn't calculated, but taken as 0.1 eV. The transitions between bands are smeared by 0.1 eV, and their lifetimes, which would smooth peaks and dips, are left out.", "A reflectance is a flat surface's at normal incidence, and the colour is that of its mirror reflection in daylight. They and ε are means over polarisations. The film is free-standing and has that mean ε, and the sunlight is AM1.5G. The sphere is far smaller than the wavelength, and a value for a range is a mean over photon energy. The dip is the lowest clear local minimum from 390 to 750 nm, and its place is only rough.", "r²SCAN+rVV10 misplaces the f levels of La, so the transitions from or to them are unreliable.", "The lowest plasmon is taken as the first energy at which ε₁ rises through zero with an ε₂ under 2, or under 5 if that zero is sharp. The strongest peak of energy loss can lie far higher."], "structure": {"cell": {"a": 8.997, "c": 22.595}, "sites": [["Sr", "3a", 0, 0, 0], ["Sr", "9e", 0.5, 0, 0], ["La", "3b", 0, 0, 0.5], ["Y", "9d", 0.5, 0, 0.5], ["Te", "6c", 0, 0, 0.2439], ["Te", "18h", 0.1626, 0.8374, 0.0876]], "relaxed_in": "r²SCAN+rVV10", "starting_structure": "a calculated one from the Alexandria database"}, "values": {"unscreened_plasma_energy_of_free_electrons_eV": 3.7, "least_unscreened_plasma_energy_over_polarisations_eV": 3.09, "polarisation_of_plasmon_and_onset": "across c", "lowest_plasmon_eV": 1.59, "interband_onset_eV": null, "width_of_clear_window_above_plasmon_eV": 0.0, "reflectance_percent": {"450 nm": 19, "550 nm": 12, "633 nm": 10, "650 nm": 10}, "permittivity_at_633_nm": {"ε1": 2.4, "ε2": 1.9}, "dip_in_reflectance": {"wavelength_nm": 650, "reflectance_percent": 10}, "interband_ε2": {"0.5 eV": 1.0, "0.75 eV": 5.9, "1 eV": 4.0, "1.25 eV": 1.8, "1.5 eV": 1.9, "2 eV": 1.7, "3 eV": 2.7, "5 eV": 8.8}, "colour_CIELAB": {"L*": 41, "a*": 3, "b*": -15, "C*": 15}, "sunlight_absorbed_by_an_opaque_piece_percent": 65, "daylight_through_a_10_nm_film_percent": 83, "width_of_hyperbolic_range_eV": 0.0, "absorption_of_a_small_sphere_in_water_um2_per_um3": {"400 to 700 nm": 7.0, "700 to 1350 nm": 24}, "mean_interband_ε2_from_800_to_2500_nm": 3.2}, "ground_state": {"method": "r²SCAN+rVV10", "program": "dft", "energy_above_hull_meV_per_atom": 44, "magnetic_order": "none"}, "notes_on_the_results": {"notes": ["The free electrons' plasma energy is 3.70 eV (4.0 across c and 3.1 along c). The plasmon is given for light polarised across c, where the crystal conducts best. With the transitions between bands, the lowest plasmon lies at 1.59 eV, where that polarisation's ε₁ rises through zero and ε₂, with the free electrons' part, is 1.8. By axis, the lowest plasmons are: 1.59 eV across c and 1.39 eV (a zero at 0.71 eV is too damped) along c.", "Up to 8 eV, the mean ε₂ of the transitions between bands has local peaks of 7.7 at 0.8 eV and 9.2 at 5.2 eV. For light polarised across c, the ε₂ of the transitions between bands is already over 1 at 0.3 eV, the lowest energy that is looked at, so no onset is given. But it falls under 1 higher up. Counting only energies below 5 eV, it stays there longest from 2.38 eV, and that stretch ends at 2.73 eV. It is over 1 at the plasmon, so no clear window, in which it would stay under 1, opens there.", "At 633 nm, depending on the polarisation, it reflects 8% across c and 15% along c, a contrast of 7 points.", "Between 0.5 and 5 eV, a small sphere of it in water absorbs with its most prominent peak at 1.28 eV, where its cross-section for each volume is 58 μm² per μm³ and ε is −3.5 + 2.0i for the polarisation that absorbs most. The sphere's plasmon needs ε₁ near −3.5 and a small ε₂.", "From 6.02 eV to 6.68 eV, ε₁ is negative for one polarisation and positive for another, and that is the widest of several such stretches. But to count as hyperbolic it has to be larger in size than ε₂ in both, and no such range is 0.05 eV wide. Within that stretch it comes nearest at 6.13 eV, where ε is −0.68 + 8.3i across c and 0.62 + 8.0i along c."]}, "run_times": {"this_property": ["r²SCAN+rVV10 single point with independent-particle optics (16 atoms, 5×5×5 k-mesh, 295 bands, k·p interpolation between the k-points): 79 s on 16 vCPUs (AMD EPYC)."]}}